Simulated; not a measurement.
{"formula": "La6Al2C", "space_group": "Fm-3m", "property": "magnetic moments under pressure", "method": {"name": "r²SCAN, from cells of slightly less and more volume with the shape and atoms relaxed, at 0 K", "program": "dft", "known_error": "In our tests of r²SCAN on three strongly magnetic metals, the net moment's fall with pressure was within 12% of the measured one in two of them, but three times too small in YFe₂, and in 29 crystals whose d ln m/d ln V was 1 or more, another meta-GGA found no magnetic order in half, and typically differed by a factor of two in the rest."}, "caution": "The crystal's structure or ground state is in some doubt; see the notes after the results.", "values": {"log_moment_slope_with_log_volume": 0.72, "hydrostatic_bulk_modulus_GPa": 39.6}, "structure": {"cell": {"a": 10.198}, "sites": [["La", "24e", 0.2458, 0, 0], ["Al", "8c", 0.25, 0.25, 0.25], ["C", "4a", 0, 0, 0]], "relaxed_in": "r²SCAN", "starting_structure": "a calculated one from the Alexandria database"}, "ground_state": {"method": "r²SCAN", "program": "dft", "energy_above_hull_meV_per_atom": 10, "magnetic_order": "ferromagnetic", "kind_of_order_is_decided_in_this_method": false}, "notes_on_the_results": {"notes": ["With 2% less and more volume (steps of 0.02 in ln V), and the shape and atoms relaxed, in the same magnetic order, the pressure changes by +0.82 and −0.77 GPa, which is a bulk modulus of 39.6 GPa.", "The integral of the spin density's size, which is 0.14 μB per atom, changes by −1.38% when squeezed and by +1.49% when stretched, so d ln m/d ln V is 0.72. The net moment changes by −0.012 and +0.013 μB per formula unit.", "The remaining notes are on the crystal's structure and ground state.", "The magnetic order is undecided, since a rougher run with opposed spins, which are slight within the atomic spheres, ended near or below parallel spins and wasn't followed up. DFT often gives a metal weak moments that the real one lacks, so this one's may not be real."]}, "run_times": {"this_property": ["r²SCAN relaxation in a fixed cell, 3 runs (9 atoms, 7×7×7 k-mesh, spin-polarised, 3 steps): 15 to 22 s each on 16 vCPUs (AMD EPYC), summing to 55 s."]}}